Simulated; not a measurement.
{"title": "On β-ZrF₄(-111), Si(CH₃)₄ hands one CH₃ to one Zr atom, and leaves with one of the surface's halogen atoms", "sort": "barrier of a ligand exchange", "process": "A model of a step in thermal atomic layer etching. Materials and reagents are varied systematically, so this pair needn't be a known or workable etch.", "equation": "F* + Si(CH₃)₄ → CH₃* + SiF(CH₃)₃", "notation": "A star marks what is bound to the surface. Each gas is the one written molecule, though some would condense or form dimers, as those of Al and Ga do strongly.", "surface": "β-ZrF₄(-111). The reacting atom is one of the top Zr atoms, chosen for its low coordination. It starts with 6 F as neighbours, of which 1 F is terminal. Only paths that hand the ligand to that atom were searched.", "series": [{"series": "On fluorides and fluorinated surfaces, Si(CH₃)₄ hands one CH₃ to a metal atom, and leaves with one of the surface's halogen atoms", "what_changes": "the surface", "here": "β-ZrF₄(-111)"}, {"series": "On surfaces of ZrF₄, Si(CH₃)₄ hands one CH₃ to a metal atom, and leaves with one of the surface's halogen atoms", "what_changes": "the face or the site", "here": "β-ZrF₄(-111)"}, {"series": "On β-ZrF₄(-111), a reagent hands one CH₃ to one Zr atom, and leaves with one of the surface's halogen atoms", "what_changes": "the reagent", "here": "Si(CH₃)₄"}, {"series": "On β-ZrF₄(-111), Si(CH₃)₃L hands one L to one Zr atom, and leaves with one of the surface's halogen atoms", "what_changes": "the ligand L", "here": "CH₃"}, {"series": "On β-ZrF₄(-111), SiL₄ hands one L to one Zr atom, and leaves with one of the surface's halogen atoms", "what_changes": "the ligand L", "here": "CH₃"}], "method": {"slab": "The slab was cut from the crystal, at r²SCAN+rVV10's lattice, as a stoichiometric and nonpolar one whose ending the learned potential PET-MAD chose. Both its sides were relaxed in r²SCAN+rVV10 before its lowest atoms were held. For this record DFT relaxed all but the 40 held atoms of the slab's 135 (Zr₂₇F₁₀₈), in a periodic cell of 12.59 by 15.35 Å at 112° (1.80 nm²) that is 27.5 Å high.", "dft": "Plane-wave PAW DFT, with a cutoff of 570 eV (around which the plane waves fade out), the Γ point alone, Gaussian smearing of 0.02 eV and a dipole correction. Each gas is one molecule in a box, at the same cutoff. Structures were converged on r²SCAN+rVV10's own forces, to 0.03 eV/Å unless a doubt says otherwise, by our optimiser, in which a learned potential only chooses the next point. Each energy is then a single point with a search for lower electronic states, magnetic ones included. The values in HSE06-D3(BJ), rev-vdW-DF2, RPBE and ωB97M-V are such single points on r²SCAN+rVV10's structures, and not those methods' own minima or saddles. RPBE has no dispersion term, so can put a state that dispersion binds, as it does a large adsorbed molecule, far too high.", "search": "Paths were searched with the potential PET-MAD (PET-MAD-S 1.6, learned from r²SCAN without spin), with D3(BJ) added. From 60 choices of reacting atoms it relaxed 224 poses with the bonds half made, tried to climb from 32 of them to saddles, and drove the bonds from 20 other starts, and found 51 paths, repeats included. The choices were of these sorts: Si goes to a terminal F of the same Zr atom; Si goes to a terminal F that isn't bonded to that Zr atom; Si goes to a bridging F of the same Zr atom. 4 of the lowest paths were then tried in DFT. The record gives one that runs downhill from the gas if there is one, and otherwise the lowest, preferring those without side reactions. Each saddle has a negative curvature in DFT, and was followed down on both sides. A lower path, or another reaction altogether, may exist. Any barrier between the gas and the path's start wasn't searched for in DFT. Where a path's products lie above its saddle, it was ranked mostly by their energy in the potential. The potential also searched for deeper bound states, from about 30 starts in which the ligand had already passed. By the potential, none was deep enough for its rise to the products to exceed the path's largest.", "zero_point_terms": "They are harmonic, from the vibrations of 15 atoms at and around the reacting bonds, with all the others held. None is given for a value whose free molecule isn't wholly among those atoms.", "warnings": "The optimiser's points go through the program's interface for dynamics, which can warn of a trajectory's energy whenever the search jumps to an unrelated structure. A real change of electronic state at a given structure shows against its single point, and is then listed as a doubt."}, "known_errors": ["This sort missed our check against the temperatures at which chlorosilanes begin to exchange Cl for F on fluoride powders, which tests only an order. Over 14 cases, the path's highest point over the free reagent in r²SCAN+rVV10 put 16 of 22 like pairs (73%) in the measured order, where the mark was 75% and chance gives 50%. No other reagent or sort of surface was tested. Si(CH₃)₄, which doesn't react, lay above SiCl₄ on 5 of the 5 fluorides that have both values, where the mark was 5 of 6. No single step's measured barrier was found.", "A search with twice the effort and another seed led DFT to a highest saddle or a product over 0.1 eV lower in 8 of 28 repeated cases (by up to 1.19 eV), and to another sort of outcome in 3. On bare oxides alone, it found a lower one in 4 of 7. A finer k-mesh changed 14 cases' energies by 0.003 eV on average (0.4% of their mean size), and by at most 0.01.", "Molecules and crystals passed our check of the changes between like cases, against measured or tabulated enthalpies, which include the vibrations that these energies lack. r²SCAN+rVV10's mean errors, with their shares of the enthalpies' mean size, were 0.17 eV (5%) for 19 sublimations of halides, 0.10 eV (9%) for 13 gaseous dimers and adducts, 0.31 eV (33%) for 9 gas reactions that each exchange two to four F for Cl (half of it from InF₃ alone) and 0.33 eV (35%) for 4 reactions that form gaseous acetylacetonates. In the first two groups its values mostly lie above the enthalpies. On r²SCAN+rVV10's structures the four shares were 4, 8, 50 and 52% in HSE06-D3(BJ); 11, 10, 39 and 46% in rev-vdW-DF2; 43, 42, 41 and 53% in RPBE; 4, 5, 35 and 24% in ωB97M-V.", "Energies are electronic ones, extrapolated to no smearing, with no zero-point, thermal or entropy terms and no spin–orbit coupling. They hold for this slab and coverage, and the slab's size wasn't varied for this case."], "reacting_bonds": {"site_and_mechanism": "Si goes to a terminal F of the same Zr atom", "bonds_to_form": ["C141–Zr17", "Si136–F112"], "bonds_to_break": ["Si136–C141"], "bonds_free_to_break_or_stay": ["F112–Zr17"]}, "outcome": "One saddle was found on the path.", "values": [{"quantity": "barrier", "definition": "The energy of the saddle less that of the adsorbed complex. The path itself starts 0.22 eV above the latter, and no barrier between those two was calculated.", "eV": {"r²SCAN+rVV10": 1.86, "HSE06-D3(BJ)": 1.98, "rev-vdW-DF2": 1.89, "RPBE": 2.09, "ωB97M-V": 1.89}, "agreement": "The slab's 4 methods with dispersion span 0.12 eV, or 6% of r²SCAN+rVV10's value.", "zero_point_term_to_add_eV": {"r²SCAN+rVV10": -0.01}}, {"quantity": "saddle's energy from the gas", "definition": "The energy of the saddle less that of the reactants apart. It's negative where the saddle lies below the gas's level.", "eV": {"r²SCAN+rVV10": 1.36, "HSE06-D3(BJ)": 1.43, "rev-vdW-DF2": 1.5, "RPBE": 2.46, "ωB97M-V": 1.38}, "agreement": "The slab's 4 methods with dispersion agree on the sign, and span 0.14 eV, or 10% of r²SCAN+rVV10's value. RPBE, without dispersion, has the same sign as r²SCAN+rVV10."}, {"quantity": "reverse barrier", "definition": "The energy of the saddle less that of the path's end.", "eV": {"r²SCAN+rVV10": 1.41, "HSE06-D3(BJ)": 1.44, "rev-vdW-DF2": 1.33, "RPBE": 1.41, "ωB97M-V": 1.45}, "agreement": "The slab's 4 methods with dispersion span 0.12 eV, or 9% of r²SCAN+rVV10's value.", "zero_point_term_to_add_eV": {"r²SCAN+rVV10": 0.01}}, {"quantity": "largest rise", "definition": "Each method's own largest rise from one state to a later one, between the reactants and the products, among the states that it calculated. In r²SCAN+rVV10 it's from the adsorbed complex to the saddle.", "eV": {"r²SCAN+rVV10": 1.86, "HSE06-D3(BJ)": 1.98, "rev-vdW-DF2": 1.89, "RPBE": 2.46, "ωB97M-V": 1.89}, "agreement": "The slab's 4 methods with dispersion span 0.12 eV, or 6% of r²SCAN+rVV10's value.", "zero_point_term_to_add_eV": {"r²SCAN+rVV10": -0.01}}, {"quantity": "adsorption energy", "definition": "The energy of the adsorbed complex less that of the reactants apart. It's negative where the gas binds, before it reacts. Only places near the reacting sites were searched.", "eV": {"r²SCAN+rVV10": -0.5, "HSE06-D3(BJ)": -0.55, "rev-vdW-DF2": -0.39, "RPBE": 0.37, "ωB97M-V": -0.5}, "agreement": "The slab's 4 methods with dispersion agree on the sign, and span 0.16 eV, or 32% of r²SCAN+rVV10's value. RPBE, without dispersion, has the opposite sign to r²SCAN+rVV10."}, {"quantity": "reaction energy", "definition": "The energy of the products apart less that of the reactants apart. It's negative where the step releases energy. The surface after was relaxed from this path's end, and may not be in its lowest form.", "eV": {"r²SCAN+rVV10": 0.8, "HSE06-D3(BJ)": 0.82, "rev-vdW-DF2": 0.87, "RPBE": 0.95, "ωB97M-V": 0.8}, "agreement": "The slab's 4 methods with dispersion agree on the sign, and span 0.07 eV, or 9% of r²SCAN+rVV10's value. RPBE, without dispersion, has the same sign as r²SCAN+rVV10."}, {"quantity": "reaction energy before anything leaves", "definition": "The energy of the path's end less that of the reactants apart.", "eV": {"r²SCAN+rVV10": -0.05, "HSE06-D3(BJ)": -0.01, "rev-vdW-DF2": 0.17, "RPBE": 1.05, "ωB97M-V": -0.07}, "agreement": "The slab's 4 methods with dispersion disagree on the sign, and span 0.24 eV. RPBE, without dispersion, has the opposite sign to r²SCAN+rVV10."}, {"quantity": "desorption energy of what leaves", "definition": "The energy of the products apart less that of the path's end. It includes the surface's relaxation afterwards, and no barrier to it was searched for.", "eV": {"r²SCAN+rVV10": 0.86, "HSE06-D3(BJ)": 0.83, "rev-vdW-DF2": 0.7, "RPBE": -0.1, "ωB97M-V": 0.87}, "agreement": "The slab's 4 methods with dispersion agree on the sign, and span 0.17 eV, or 20% of r²SCAN+rVV10's value. RPBE, without dispersion, has the opposite sign to r²SCAN+rVV10."}], "rate_constants": {"about": "log₁₀ of rates in s⁻¹ over one saddle at one site, by harmonic transition-state theory. Each takes its method's energies, and r²SCAN+rVV10's quantum vibrations of the atoms that the zero-point terms cover, with those under 50 cm⁻¹ raised to that. The spread is that of the methods with dispersion. It isn't the whole error, since tunnelling, other paths, anharmonic motion and the other atoms' entropy are left out. None is given where a barrier is too low for the theory, or from a molecule that the method binds by under 3kT. They haven't been checked against measurements, and aren't rates of growth or etching.", "tables": [{"of": "From the adsorbed complex over the saddle. The molecule can desorb instead, so this doesn't rank gases by how readily they react.", "rates": [{"celsius": 150, "log10_per_second": {"r²SCAN+rVV10": -10.5, "HSE06-D3(BJ)": -12.0, "rev-vdW-DF2": -10.9, "RPBE": null, "ωB97M-V": -10.9}, "spread_in_decades": 1.5}, {"celsius": 250, "log10_per_second": {"r²SCAN+rVV10": -6.3, "HSE06-D3(BJ)": -7.5, "rev-vdW-DF2": -6.7, "RPBE": null, "ωB97M-V": -6.6}, "spread_in_decades": 1.2}, {"celsius": 350, "log10_per_second": {"r²SCAN+rVV10": -3.5, "HSE06-D3(BJ)": -4.5, "rev-vdW-DF2": -3.8, "RPBE": null, "ωB97M-V": -3.7}, "spread_in_decades": 1.0}]}, {"of": "Backwards from the path's end over the saddle. The molecule can desorb instead, so this doesn't rank gases by how readily they react.", "rates": [{"celsius": 150, "log10_per_second": {"r²SCAN+rVV10": -4.7, "HSE06-D3(BJ)": -4.9, "rev-vdW-DF2": -3.7, "RPBE": null, "ωB97M-V": -5.1}, "spread_in_decades": 1.4}, {"celsius": 250, "log10_per_second": {"r²SCAN+rVV10": -1.4, "HSE06-D3(BJ)": -1.7, "rev-vdW-DF2": -0.6, "RPBE": null, "ωB97M-V": -1.8}, "spread_in_decades": 1.2}, {"celsius": 350, "log10_per_second": {"r²SCAN+rVV10": 0.8, "HSE06-D3(BJ)": 0.6, "rev-vdW-DF2": 1.4, "RPBE": null, "ωB97M-V": 0.4}, "spread_in_decades": 1.0}]}]}, "states": {"about": "All of these are r²SCAN+rVV10's, unless a key names another method. An atom's number is its place in the cell, and a bonded neighbour is any atom within about 1.3 times the sum of the covalent radii, which at a saddle can be a mere contact. Energies count from the surface before the step, with any arriving gas far away. An imaginary wavenumber is from DFT's curvature along a direction that the optimiser's model gave, so its size is a lower limit. Stiff vibrations are the harmonic ones above 1300 cm⁻¹, of the atoms around the reacting bonds alone. A slab's gap and edges are those of the whole thin slab at its k-points, surface states and underside included, so they aren't the material's own. Where a molecule has no bound empty level, its LUMO is a state of its box. The dipole is the whole cell's, and is positive where its positive end is on top.", "in_order": [{"state": "the surface before the step", "is": "a minimum", "lengths_Å": {"F112–Zr17": 1.88}, "bonded_neighbours_Å": {"Zr17": "F112 1.88, F49 1.99, F70 2.06, F61 2.09, F73 2.10, F77 2.11", "F112": "Zr17 1.88"}, "bader_charges_e": {"Zr17": 2.89, "F112": -0.66}, "gap_eV": {"r²SCAN+rVV10": 5.53, "HSE06-D3(BJ)": 7.03}, "band_edges_from_the_vacuum_eV": {"r²SCAN+rVV10": {"highest_filled": -10.1, "lowest_empty": -4.57}, "HSE06-D3(BJ)": {"highest_filled": -11.23, "lowest_empty": -4.21}}, "dipole_e_Å": 0.5}, {"state": "the arriving gas", "is": "a molecule of SiC₄H₁₂", "lengths_Å": {"Si136–C141": 1.87}, "stiff_vibrations_per_cm": [1454, 1455, 3019, 3096, 3097], "bonded_neighbours_Å": {"Si136": "C145 1.87, C149 1.87, C137 1.87, C141 1.87", "C141": "H143 1.09, H142 1.09, H144 1.09, Si136 1.87"}, "bader_charges_e": {"Si136": 2.94, "C141": -0.72}, "homo_lumo_gap_eV": {"r²SCAN+rVV10": 7.08, "HSE06-D3(BJ)": 7.36}}, {"state": "the adsorbed complex", "is": "a minimum off the path, the lowest that was found with the gas whole, which may lie at another site", "energy_eV": -0.5, "lengths_Å": {"Si136–C141": 1.87, "H146–Zr4": 3.12, "H138–F63": 2.47}, "stiff_vibrations_per_cm": [1453, 1455, 3029, 3100, 3101], "bonded_neighbours_Å": {"Zr4": "F31 2.05, F37 2.05, F36 2.06, F42 2.06, F30 2.09, F111 2.12, F59 2.19", "F63": "Zr14 1.92", "Si136": "C141 1.87, C149 1.87, C137 1.87, C145 1.88", "H138": "C137 1.09", "C141": "H144 1.09, H143 1.09, H142 1.09, Si136 1.87", "H146": "C145 1.09"}, "bader_charges_e": {"Zr4": 2.93, "F63": -0.69, "Si136": 2.94, "H138": -0.01, "C141": -0.73, "H146": -0.04, "sum over the atoms from the gas": 0.04}, "gap_eV": {"r²SCAN+rVV10": 3.07, "HSE06-D3(BJ)": 4.06}, "dipole_e_Å": 0.64}, {"state": "the path's start", "is": "a minimum", "energy_eV": -0.27, "lengths_Å": {"C141–Zr17": 4.29, "Si136–F112": 4.01, "Si136–C141": 1.88, "F112–Zr17": 1.88}}, {"state": "the saddle", "is": "a saddle", "energy_eV": 1.36, "lengths_Å": {"C141–Zr17": 2.36, "Si136–F112": 1.96, "Si136–C141": 2.34, "F112–Zr17": 2.06}, "angles_deg": {"Si136–C141–Zr17": 87, "F112–Zr17–C141": 71, "C141–Si136–F112": 73, "Zr17–F112–Si136": 107}, "imaginary_wavenumber_per_cm": 217, "stiff_vibrations_per_cm": [1434, 1446, 2905, 3070, 3155], "bonded_neighbours_Å": {"Zr17": "F49 1.99, F112 2.06, F73 2.11, F77 2.13, F70 2.14, F61 2.15, H143 2.36, C141 2.36", "F112": "Si136 1.96, Zr17 2.06", "Si136": "C137 1.86, C149 1.87, C145 1.88, C141 2.34, F112 1.96", "C141": "H144 1.09, H142 1.09, H143 1.11, Si136 2.34, Zr17 2.36"}, "bader_charges_e": {"Zr17": 2.81, "F112": -0.8, "Si136": 2.9, "C141": -0.6}, "gap_eV": {"r²SCAN+rVV10": 3.05, "HSE06-D3(BJ)": 4.03}, "dipole_e_Å": 1.16, "other_bonds_since_the_reactants": "Zr17–H143 formed"}, {"state": "the path's end", "is": "a minimum", "energy_eV": -0.05, "lengths_Å": {"C141–Zr17": 2.2, "Si136–F112": 1.68, "Si136–C141": 3.86, "F112–Zr17": 2.26}, "stiff_vibrations_per_cm": [1409, 1423, 2992, 3077, 3137], "bonded_neighbours_Å": {"Zr17": "F49 2.04, F70 2.10, F77 2.14, F73 2.16, F61 2.18, F112 2.26, C141 2.20", "F112": "Si136 1.68, Zr17 2.26", "Si136": "F112 1.68, C149 1.84, C145 1.85, C137 1.85", "C141": "H143 1.09, H144 1.10, H142 1.10, Zr17 2.20"}, "bader_charges_e": {"Zr17": 2.73, "F112": -0.87, "Si136": 3.04, "C141": -0.45}, "gap_eV": {"r²SCAN+rVV10": 3.19, "HSE06-D3(BJ)": 4.23}, "dipole_e_Å": 1.43}, {"state": "the surface after the step", "is": "a minimum", "lengths_Å": {"C141–Zr17": 2.18}, "stiff_vibrations_per_cm": [1392, 1409, 2971, 3067, 3106], "bonded_neighbours_Å": {"Zr17": "F49 1.98, F70 2.06, F73 2.10, F61 2.14, F77 2.16, C141 2.18", "C141": "H143 1.09, H144 1.09, H142 1.10, Zr17 2.18"}, "bader_charges_e": {"Zr17": 2.73, "C141": -0.53}, "gap_eV": {"r²SCAN+rVV10": 3.21, "HSE06-D3(BJ)": 4.28}, "band_edges_from_the_vacuum_eV": {"r²SCAN+rVV10": {"highest_filled": -7.51, "lowest_empty": -4.31}, "HSE06-D3(BJ)": {"highest_filled": -8.21, "lowest_empty": -3.94}}, "dipole_e_Å": 0.75}, {"state": "the leaving gas", "is": "a molecule of SiC₃H₉F", "lengths_Å": {"Si136–F112": 1.61}, "bonded_neighbours_Å": {"F112": "Si136 1.61", "Si136": "F112 1.61, C137 1.86, C145 1.86, C149 1.86"}, "bader_charges_e": {"F112": -0.88, "Si136": 3.06}, "homo_lumo_gap_eV": {"r²SCAN+rVV10": 7.3, "HSE06-D3(BJ)": 7.62}}]}, "structures": {"about": "Positions in Å of the reacting groups and the atoms that hold them, with the vacuum along +z. The minima and saddles are r²SCAN+rVV10's. The slab is periodic in its plane, so two bonded atoms may be printed a cell apart.", "the path's start": "Zr17 1.14 2.70 14.74; F49 -0.50 1.58 14.70; F61 -0.11 4.36 14.44; F70 2.48 1.15 14.51; F73 2.73 4.03 14.39; F77 0.91 2.79 12.64; F112 1.30 2.92 16.60; Si136 -1.96 2.86 18.94; C137 -1.48 3.58 20.60; H138 -1.61 2.85 21.41; H139 -0.43 3.90 20.61; H140 -2.09 4.46 20.85; C141 -1.71 4.15 17.61; H142 -2.35 5.02 17.77; H143 -0.67 4.50 17.58; H144 -1.96 3.73 16.63; C145 -3.76 2.35 18.97; H146 -3.94 1.59 19.74; H147 -4.41 3.19 19.18; H148 -4.05 1.92 18.01; C149 -0.88 1.37 18.58; H150 0.18 1.62 18.61; H151 -1.06 0.57 19.31; H152 -1.10 0.96 17.59", "the saddle": "Zr17 1.12 2.69 14.86; F49 -0.54 1.60 14.75; F61 -0.10 4.36 14.28; F70 2.50 1.14 14.32; F73 2.75 3.97 14.46; F77 0.88 2.70 12.74; F112 1.72 1.67 16.54; Si136 0.30 1.87 17.87; C137 1.51 2.02 19.28; H138 1.07 1.52 20.15; H139 2.45 1.53 19.05; H140 1.72 3.05 19.57; C141 0.55 3.94 16.78; H142 0.89 4.04 17.81; H143 1.31 4.57 16.28; H144 -0.41 4.44 16.68; C145 -1.36 2.60 18.37; H146 -1.80 1.91 19.11; H147 -1.29 3.59 18.82; H148 -2.05 2.64 17.52; C149 -0.11 0.08 17.50; H150 0.78 -0.54 17.41; H151 -0.73 -0.30 18.33; H152 -0.70 -0.04 16.59", "the path's end": "Zr17 1.11 2.59 14.81; F49 -0.68 1.62 14.68; F61 -0.16 4.31 14.35; F70 2.65 1.19 14.53; F73 2.75 3.93 14.36; F77 0.87 2.77 12.70; F112 1.06 1.05 16.46; Si136 0.39 0.14 17.70; C137 1.86 -0.20 18.78; H138 1.56 -0.78 19.66; H139 2.61 -0.78 18.25; H140 2.31 0.73 19.13; C141 1.11 3.78 16.67; H142 1.91 3.42 17.32; H143 1.26 4.85 16.48; H144 0.15 3.63 17.17; C145 -0.88 1.23 18.47; H146 -1.44 0.67 19.22; H147 -0.44 2.10 18.96; H148 -1.60 1.58 17.72; C149 -0.31 -1.39 16.95; H150 0.46 -1.98 16.45; H151 -0.75 -2.00 17.74; H152 -1.10 -1.16 16.23"}, "run_times": ["search for a molecule's low forms with the learned potential OrbMol-v2, 2 runs (14 to 17 atoms): 22 to 34 s each on 8 vCPUs (AMD EPYC).", "search for the step's paths with the learned potential PET-MAD and D3(BJ) (152 atoms): 4,138 s on 16 vCPUs (AMD EPYC).", "r²SCAN+rVV10 relaxation, with the learned potential PET-MAD choosing the steps, 10 runs (135 to 152 atoms): 48 to 745 s each on 16 vCPUs (AMD EPYC, Intel Xeon).", "r²SCAN+rVV10 single point, with a search for lower electronic states, 13 runs (135 to 152 atoms): 111 to 645 s each on 16 vCPUs (AMD EPYC, Intel Xeon).", "r²SCAN+rVV10 relaxation of a molecule in the DFT code, with the learned potential PET-MAD choosing the steps, 3 runs (14 to 17 atoms): 24 to 113 s each on 8 vCPUs (AMD EPYC, Intel Xeon).", "r²SCAN+rVV10 single point of a molecule in the DFT code, with a search for lower electronic states, 5 runs (14 to 17 atoms): 28 to 104 s each on 8 vCPUs (AMD EPYC, Intel Xeon).", "r²SCAN+rVV10 search for saddles and their ends in the DFT code, with the learned potential PET-MAD choosing the steps (152 atoms): 2,241 s on 16 vCPUs (AMD EPYC).", "rev-vdW-DF2 single point of a molecule in the DFT code, with a search for lower electronic states, 4 runs (14 to 17 atoms): 20 to 65 s each on 8 vCPUs (AMD EPYC, Intel Xeon).", "RPBE single point of a molecule in the DFT code, with a search for lower electronic states, 4 runs (14 to 17 atoms): 11 to 37 s each on 8 vCPUs (AMD EPYC, Intel Xeon).", "HSE06-D3(BJ) single point of a molecule in the DFT code, with a search for lower electronic states, 3 runs (14 to 17 atoms): 30 to 66 s each on 8 vCPUs (AMD EPYC, Intel Xeon).", "ωB97M-V single point of a molecule in the DFT code, with a search for lower electronic states, 2 runs (14 to 17 atoms): 81 to 239 s each on 8 vCPUs (AMD EPYC, Intel Xeon).", "rev-vdW-DF2 single point, with a search for lower electronic states, 3 runs (135 to 138 atoms): 48 to 102 s each on 16 vCPUs (AMD EPYC, Intel Xeon).", "RPBE single point, with a search for lower electronic states, 3 runs (135 to 138 atoms): 36 to 59 s each on 16 vCPUs (AMD EPYC).", "HSE06-D3(BJ) single point, with a search for lower electronic states, 2 runs (135 to 138 atoms): 593 to 883 s each on 16 vCPUs (AMD EPYC, Intel Xeon).", "ωB97M-V single point, with a search for lower electronic states (135 atoms): 2,100 s on 16 vCPUs (AMD EPYC).", "rev-vdW-DF2 single points on 4 structures in the DFT code, with a search for lower electronic states (152 atoms): 952 s on 16 vCPUs (Intel Xeon).", "RPBE single points on 4 structures in the DFT code, with a search for lower electronic states (152 atoms): 330 s on 16 vCPUs (AMD EPYC).", "HSE06-D3(BJ) single points on 4 structures in the DFT code, with a search for lower electronic states (152 atoms): 94 s on one H100.", "ωB97M-V single points on 4 structures in the DFT code, with a search for lower electronic states (152 atoms): 263 s on one H100.", "r²SCAN+rVV10 force constants by finite differences in the DFT code, 5 runs (135 to 152 atoms): 1,124 to 3,658 s each on 16 vCPUs (Intel Xeon).", "r²SCAN+rVV10 force constants by finite differences in the DFT code, 2 runs (14 to 17 atoms): 387 to 418 s each on 8 vCPUs (Intel Xeon).", "search for bound states with the learned potential PET-MAD and D3(BJ) (152 atoms): 457 s on 16 vCPUs (AMD EPYC).", "HSE06-D3(BJ) single point, with a search for lower electronic states (135 atoms): 21 s on one H200.", "ωB97M-V single point, with a search for lower electronic states (135 atoms): 58 s on one H100.", "search for low forms with the learned potential PET-MAD and D3(BJ) (138 atoms): 1,819 s on 16 vCPUs (AMD EPYC).", "a run of the DFT code that needed more memory (138 atoms): 960 s on 16 vCPUs (AMD EPYC).", "ωB97M-V single point, with a search for lower electronic states (138 atoms): 2,432 s on 32 vCPUs (AMD EPYC 9755).", "r²SCAN+rVV10 relaxation of a molecule in the DFT code, with the learned potential OrbMol-v2 choosing the steps, 2 runs (14 to 17 atoms): 19 to 21 s each on 16 vCPUs (AMD EPYC).", "HSE06-D3(BJ) single point of a molecule in the DFT code, with a search for lower electronic states (17 atoms): 10 s on one H200.", "ωB97M-V single point of a molecule in the DFT code, with a search for lower electronic states, 2 runs (14 to 17 atoms): 18 s each on one H200.", "a run of the DFT code that needed more memory (14 atoms): 55 s on 8 vCPUs (AMD EPYC)."]}